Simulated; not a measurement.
{"formula": "ScIn", "space_group": "P4/mmm", "property": "Bader charges", "method": {"name": "r²SCAN, with Bader's analysis of the density", "program": "our DFT code", "known_error": "In our tests on over 100 crystals, our DFT code's and VASP's mean charges of an element differed by 0.01 e in the median, and by about 0.3 e at most, in perchlorates, where our DFT code's match a calculation with all the electrons."}, "notes": ["A Bader charge is not an oxidation state: in a salt it's usually smaller, and in an alloy it also counts how the atoms share the space.", "Our own script averages the atoms' charges, and gives any maximum of the density on a bond between two like atoms of a non-metal or metalloid to those atoms.", "Electrons between the atoms, as in an electride, count as an atom's unless the density has a maximum there.", "The remaining notes are on the crystal's structure and ground state.", "r²SCAN can give a metal moments that are too large, or that the real one lacks, and can choose the wrong order."], "caution": "The crystal's structure or ground state is in some doubt; see the notes after the results.", "structure": {"cell": {"a": 3.195, "c": 4.365}, "sites": [["Sc", "1a", 0, 0, 0], ["In", "1d", 0.5, 0.5, 0.5]], "relaxed_in": "r²SCAN", "starting_structure": "a calculated one from the Materials Project"}, "values": {"mean_charges_e": {"Sc": 1.26, "In": -1.26}, "mean_basin_volumes_Å3": {"Sc": 13.8, "In": 30.7}}, "ground_state": {"method": "r²SCAN", "program": "our DFT code", "energy_above_hull_meV_per_atom": 0, "magnetic_order": "antiferromagnetic"}, "notes_on_the_results": {"notes": ["The remaining notes are on the crystal's structure and ground state.", "Learned potentials relaxed some other structures of this formula and put them higher, and DFT didn't calculate them, so one may still be lower."]}, "run_times": {"this_property": ["Our DFT code, r²SCAN single point with Bader charges (4 atoms, 2,560 k-points, spin-polarised): 36 s on 4 vCPUs (AMD EPYC)."]}}